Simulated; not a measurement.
{"material": "amorphous SiO₂/largely crystalline HfO₂ with an oxide layer of 75% Ac and 25% Eu", "family": "dipole layers between amorphous silica and largely crystalline hafnia", "design": {"dopant": "Eu", "codopant": "Ac", "share": 75}, "added_cations_1e14_per_cm2": {"Ac": 5.44, "Eu": 1.81}, "method": "Learned potentials made this structure. NEP89 quenched the two films, and PET-MAD relaxed them, and then, with every mass set to 25 u, melted the middle of the stack at 5000 K, held it at 3200 K for 4.5 ps, cooled it to 1400 K in 9 ps and then to 100 K, and relaxed it. r²SCAN in VASP at 420 eV (PAW, Γ point, dipole correction) then relaxed it for up to 12 steps, towards 0.12 eV/Å. Atoms tagged 0 stayed where the potentials put them, and those tagged 2 moved as one body. A threshold shift is the vacuum step of a blank, which is the same stack with a layer of HfO₂, less this stack's. The learned potential is poor for open 4f shells, so it melted Y in place of Eu, and only the DFT relaxation tells the two apart. There Eu is trivalent, with its 4f electrons held in the core, so their levels are left out of the gap. Our DFT code has no PAW file of Eu, Gd or Yb with 4f in the core, so VASP calculated these cells. The undoped ones are our DFT code's.", "check_against_measurements": "This method missed its check: for six elements, differences between mean shifts were 0.32 V off, where 0.25 was allowed and predicting no change gives 0.44. That supports a large change's direction, and not its size. The other quantities are unchecked. No measured shift was compared for Ac. No measured shift was compared for Eu.", "limits": "There is no silicon channel, gate metal or fixed charge, and the layer was put at the interface by hand. The potentials have no explicit long-range electrostatics. PET-MAD's energies favour large dipoles more than r²SCAN's do, so it probably exaggerates differences between layers. The slab's free faces can set its gap. The melt's height is fixed by an assumed volume for each oxide, which the added thickness mostly repeats.", "note": "This is one small glass. Its step scatters from glass to glass by 0.6 to 1.2 V, depending on the layer, so only the mean of many is a prediction. A state's shares are of its weight inside VASP's PAW spheres, and another division would give other shares.", "zero_of_the_shifts": "The blank only adds HfO₂ to HfO₂, which should shift nothing, yet its vacuum step lies 0.26 ± 0.05 V from that of the stack with no layer, for an unknown cause. So the zero of these shifts is unsure by about that much, and those from the blank were mostly more negative than the measured ones.", "threshold_shift_of_all_cells_V": {"mean": -0.591, "standard_error": 0.068, "cells": 127, "mean_from_the_stack_with_no_layer": -0.326}, "r2SCAN": {"vacuum_step_hafnia_less_silica_eV": -0.072, "slab_gap_eV": 3.785, "highest_filled_state_shares": {"Si": 0.0, "O": 0.84, "Hf": 0.02, "Eu": 0.07, "Ac": 0.07}, "lowest_empty_state_shares": {"Si": 0.16, "O": 0.43, "Hf": 0.07, "Eu": 0.03, "Ac": 0.3}, "threshold_shift_V": -2.33, "largest_force_left_eV_per_angstrom": 0.52, "dopants": {"Ac": {"effective_coordination_number": 5.76, "oxygen_bond_angstrom": 2.55, "share_of_its_oxygens_on_Si": 0.46, "share_of_its_oxygens_on_Hf": 0.46}, "Eu": {"effective_coordination_number": 5.27, "oxygen_bond_angstrom": 2.296, "share_of_its_oxygens_on_Si": 0.3, "share_of_its_oxygens_on_Hf": 0.5}}, "Si_O_Si_bridges": 43, "oxygens_on_one_Si": 10, "O_O_bonds": 0}, "structure_from_the_learned_potentials": {"cell_angstrom": [10.5, 10.5, 30.0], "elements": "Si O O O O O Si Si Si O O Si O O O O Si O Si O O Si Si O O O Si O O Si O O Si Si O Si O Si O O Si Si Si O O O O O Si O O O O O O O O O Si O O O Si O Si O Si O O O Si O Hf Hf Hf O O O O O O O O O O O O Hf Hf Hf O O Hf Hf Hf O Hf Hf O Hf Hf O O O O O Hf O O O Hf Hf O Hf O O O Hf O Hf O O O O O O O O Hf O O O O O O Hf Hf Hf O Hf O O O O Eu O Ac O Ac O Ac O Eu O O O O O O Ac Ac O O Ac", "tags": "11100010111010010101100000010100011110001100100101010010101101101001010122221122211221111112112221212121112211112111221221111222221221212221112211111111111111111111", "positions_angstrom": [[9.279, 4.522, 11.472], [8.934, 5.369, 10.103], [4.693, 9.682, 10.305], [1.648, 9.165, 5.811], [3.771, 7.743, 5.433], [7.476, 1.032, 6.074], [3.012, 1.325, 12.578], [8.667, 5.42, 8.487], [6.728, 3.629, 12.654], [4.13, 0.379, 13.234], [5.598, 3.53, 11.486], [5.131, 8.196, 6.22], [1.525, 0.622, 12.404], [7.151, 5.95, 8.367], [3.136, 3.356, 7.376], [4.21, 4.589, 14.472], [9.757, 3.975, 6.464], [9.2, 5.695, 12.609], [4.71, 3.02, 7.348], [3.592, 1.91, 11.119], [2.001, 4.366, 9.544], [0.182, 9.459, 6.427], [2.316, 7.725, 6.129], [6.136, 0.165, 8.096], [9.752, 8.157, 6.089], [8.655, 4.036, 7.653], [6.038, 0.501, 6.536], [3.087, 8.282, 12.287], [9.465, 2.635, 5.659], [1.619, 4.869, 11.039], [4.958, 1.707, 6.41], [1.26, 6.576, 5.71], [10.224, 6.617, 6.274], [4.373, 8.387, 11.259], [2.767, 2.536, 13.648], [5.034, 2.385, 10.479], [7.946, 7.353, 14.075], [5.891, 5.716, 7.378], [1.317, 1.88, 8.678], [0.708, 3.971, 7.182], [6.105, 10.28, 9.674], [2.816, 4.175, 13.743], [0.189, 0.71, 8.836], [9.818, 6.382, 7.846], [9.261, 10.206, 12.632], [0.458, 9.828, 8.003], [9.933, 0.17, 5.711], [6.142, 1.173, 10.598], [9.016, 1.282, 6.427], [0.282, 3.977, 11.399], [6.062, 6.858, 6.204], [10.37, 0.468, 10.378], [9.345, 1.273, 8.048], [4.539, 5.926, 8.27], [3.794, 7.354, 10.139], [2.402, 7.455, 7.739], [6.762, 5.168, 13.242], [9.585, 5.311, 5.536], [1.563, 7.658, 12.254], [2.738, 4.664, 12.183], [4.741, 8.423, 7.791], [5.672, 8.126, 12.196], [8.176, 5.756, 13.936], [5.104, 2.772, 8.892], [0.186, 10.38, 11.858], [5.697, 9.625, 5.713], [1.774, 3.389, 8.247], [1.285, 6.455, 11.142], [5.662, 4.224, 6.778], [8.176, 3.422, 11.852], [3.788, 7.325, 8.546], [7.333, 9.384, 10.16], [4.397, 4.536, 24.127], [7.897, 9.788, 24.146], [6.146, 1.871, 23.031], [7.897, 0.756, 22.753], [3.248, 8.127, 15.752], [2.8, 1.041, 17.062], [6.148, 8.494, 24.515], [4.398, 3.283, 22.543], [7.9, 8.538, 22.56], [8.04, 4.885, 18.532], [4.337, 2.125, 18.956], [6.144, 5.683, 24.56], [6.143, 0.437, 24.567], [2.758, 5.656, 17.218], [6.207, 2.115, 20.823], [2.512, 6.218, 19.124], [4.482, 8.639, 20.383], [6.188, 6.06, 18.578], [0.97, 7.507, 18.926], [4.397, 0.755, 22.745], [9.682, 6.194, 19.013], [0.85, 3.562, 20.406], [4.396, 9.79, 24.142], [0.896, 0.757, 22.746], [0.896, 4.537, 24.133], [7.868, 3.604, 20.354], [4.399, 8.535, 22.559], [6.139, 0.844, 18.994], [7.895, 4.535, 24.131], [2.727, 9.866, 20.453], [2.646, 0.44, 24.563], [7.963, 2.202, 18.826], [6.629, 2.534, 13.821], [2.644, 7.396, 20.912], [2.648, 7.126, 23.04], [9.643, 3.244, 24.506], [7.836, 7.439, 18.838], [4.424, 7.077, 18.993], [4.457, 3.361, 20.515], [0.911, 8.811, 20.452], [9.65, 8.496, 24.516], [7.842, 8.729, 20.454], [9.621, 2.168, 20.894], [9.892, 6.872, 16.958], [7.897, 6.011, 22.747], [9.646, 1.874, 23.035], [5.491, 4.444, 17.446], [9.648, 7.127, 23.041], [2.648, 5.684, 24.56], [6.159, 9.915, 20.526], [6.193, 7.411, 20.898], [9.64, 7.39, 20.78], [2.583, 2.125, 20.878], [2.648, 3.244, 24.498], [0.892, 3.284, 22.549], [9.648, 0.439, 24.567], [2.647, 1.873, 23.029], [7.896, 3.284, 22.546], [6.026, 4.635, 20.192], [9.646, 5.684, 24.561], [0.898, 6.008, 22.747], [9.554, 4.68, 20.603], [0.897, 8.534, 22.559], [9.624, 0.835, 19.367], [0.897, 9.791, 24.142], [6.147, 7.126, 23.039], [6.145, 3.242, 24.5], [2.505, 0.883, 19.083], [8.005, 10.131, 18.687], [4.56, 9.917, 18.6], [4.398, 6.009, 22.742], [2.647, 8.496, 24.513], [4.227, 10.009, 16.429], [6.323, 6.897, 16.696], [6.445, 0.187, 13.281], [8.541, 4.851, 15.158], [3.401, 3.459, 16.676], [0.558, 8.787, 11.57], [7.336, 3.312, 16.578], [1.091, 7.304, 13.715], [1.368, 6.672, 15.807], [1.7, 4.644, 14.808], [0.8, 4.959, 18.894], [0.822, 2.191, 18.93], [6.004, 1.196, 16.965], [0.746, 10.202, 18.874], [6.022, 9.359, 15.129], [8.089, 8.394, 16.568], [8.493, 8.018, 11.595], [2.86, 4.576, 20.245], [9.586, 9.931, 20.778], [4.999, 7.033, 14.621]]}, "structure_after_r2SCAN": {"cell_angstrom": [10.5, 10.5, 30.0], "elements": "Si O O O O O Si Si Si O O Si O O O O Si O Si O O Si Si O O O Si O O Si O O Si Si O Si O Si O O Si Si Si O O O O O Si O O O O O O O O O Si O O O Si O Si O Si O O O Si O Hf Hf Hf O O O O O O O O O O O O Hf Hf Hf O O Hf Hf Hf O Hf Hf O Hf Hf O O O O O Hf O O O Hf Hf O Hf O O O Hf O Hf O O O O O O O O Hf O O O O O O Hf Hf Hf O Hf O O O O Eu O Ac O Ac O Ac O Eu O O O O O O Ac Ac O O Ac", "tags": "11100010111010010101100000010100011110001100100101010010101101101001010122221122211221111112112221212121112211112111221221111222221221212221112211111111111111111111", "positions_angstrom": [[9.405, 4.476, 11.406], [9.003, 5.356, 10.068], [4.728, 9.689, 10.324], [1.648, 9.165, 5.811], [3.771, 7.743, 5.433], [7.476, 1.032, 6.074], [3.004, 1.374, 12.583], [8.667, 5.42, 8.487], [6.843, 3.602, 12.503], [4.121, 0.523, 13.376], [5.686, 3.602, 11.356], [5.131, 8.196, 6.22], [1.578, 0.59, 12.346], [7.151, 5.95, 8.367], [3.136, 3.356, 7.376], [4.326, 4.391, 14.389], [9.757, 3.975, 6.464], [9.336, 5.627, 12.536], [4.71, 3.02, 7.348], [3.652, 1.914, 11.131], [2.048, 4.427, 9.458], [0.182, 9.459, 6.427], [2.316, 7.725, 6.129], [6.136, 0.165, 8.096], [9.752, 8.157, 6.089], [8.655, 4.036, 7.653], [6.038, 0.501, 6.536], [3.039, 8.344, 12.205], [9.465, 2.635, 5.659], [1.721, 4.922, 10.965], [4.958, 1.707, 6.41], [1.26, 6.576, 5.71], [10.224, 6.617, 6.274], [4.384, 8.371, 11.254], [2.575, 2.651, 13.492], [5.072, 2.396, 10.469], [8.082, 7.308, 13.877], [5.891, 5.716, 7.378], [1.317, 1.88, 8.678], [0.708, 3.971, 7.182], [6.141, 10.271, 9.677], [2.944, 4.244, 13.55], [0.189, 0.71, 8.836], [9.818, 6.382, 7.846], [9.367, 10.129, 12.588], [0.458, 9.828, 8.003], [9.933, 0.17, 5.711], [6.18, 1.182, 10.568], [9.016, 1.282, 6.427], [0.423, 3.971, 11.32], [6.062, 6.858, 6.204], [10.326, 0.644, 10.374], [9.345, 1.273, 8.048], [4.539, 5.926, 8.27], [3.788, 7.364, 10.121], [2.402, 7.455, 7.739], [6.891, 5.1, 13.171], [9.585, 5.311, 5.536], [1.509, 7.804, 12.036], [2.954, 4.729, 11.982], [4.741, 8.423, 7.791], [5.656, 8.066, 12.169], [8.311, 5.705, 13.848], [5.104, 2.772, 8.892], [0.232, 10.411, 11.762], [5.697, 9.625, 5.713], [1.774, 3.389, 8.247], [1.298, 6.483, 11.058], [5.662, 4.224, 6.778], [8.291, 3.371, 11.705], [3.788, 7.325, 8.546], [7.374, 9.389, 10.17], [4.551, 4.666, 23.482], [8.052, 9.919, 23.5], [6.301, 2.002, 22.386], [8.051, 0.887, 22.108], [3.132, 8.452, 15.325], [2.726, 1.291, 16.581], [6.303, 8.624, 23.87], [4.552, 3.413, 21.897], [8.055, 8.668, 21.915], [8.086, 5.033, 18.164], [4.444, 2.17, 18.443], [6.299, 5.814, 23.915], [6.298, 0.568, 23.922], [3.043, 6.077, 16.616], [6.35, 2.263, 20.169], [2.717, 6.397, 18.556], [4.564, 8.867, 19.79], [6.321, 6.256, 18.514], [1.154, 7.634, 18.275], [4.551, 0.886, 22.1], [9.816, 6.283, 18.461], [1.056, 3.693, 19.787], [4.551, 9.92, 23.497], [1.051, 0.887, 22.101], [1.051, 4.668, 23.488], [8.081, 3.706, 19.788], [4.554, 8.666, 21.914], [6.221, 0.974, 18.409], [8.05, 4.666, 23.486], [2.81, 9.98, 19.986], [2.801, 0.57, 23.918], [8.078, 2.336, 18.214], [6.714, 2.453, 13.6], [2.768, 7.52, 20.305], [2.803, 7.256, 22.395], [9.798, 3.374, 23.861], [8.011, 7.575, 18.386], [4.551, 7.356, 18.444], [4.718, 3.63, 19.784], [1.014, 8.929, 19.831], [9.804, 8.626, 23.871], [8.009, 8.937, 19.862], [9.77, 2.283, 20.268], [9.863, 6.979, 16.53], [8.052, 6.142, 22.102], [9.8, 2.005, 22.39], [5.164, 4.562, 17.879], [9.803, 7.257, 22.396], [2.803, 5.815, 23.915], [6.275, 10.033, 19.906], [6.322, 7.532, 20.255], [9.84, 7.532, 20.184], [2.676, 2.256, 20.269], [2.802, 3.375, 23.853], [1.047, 3.414, 21.904], [9.802, 0.57, 23.922], [2.801, 2.003, 22.384], [8.051, 3.414, 21.9], [6.353, 4.851, 20.082], [9.801, 5.815, 23.916], [1.053, 6.139, 22.101], [9.821, 4.789, 19.994], [1.052, 8.665, 21.914], [9.764, 0.994, 18.734], [1.051, 9.921, 23.496], [6.302, 7.257, 22.394], [6.3, 3.372, 23.855], [2.694, 0.966, 18.604], [8.146, 10.264, 18.135], [4.503, 10.156, 18.063], [4.553, 6.139, 22.097], [2.801, 8.627, 23.868], [4.145, 10.373, 15.711], [6.46, 6.578, 16.414], [6.549, 0.102, 13.034], [8.708, 4.748, 15.012], [2.896, 3.666, 16.546], [0.646, 8.916, 11.148], [6.955, 3.647, 16.199], [0.721, 7.667, 13.401], [1.346, 7.061, 15.485], [1.821, 5.028, 14.406], [1.019, 5.072, 18.152], [0.975, 2.367, 18.294], [6.131, 1.282, 16.425], [0.898, 10.348, 18.317], [6.047, 9.241, 14.865], [8.048, 8.46, 16.153], [8.67, 7.922, 11.527], [2.956, 4.709, 19.653], [9.729, 10.082, 20.16], [4.876, 6.975, 14.656]]}, "run_times": ["melt and quench of 2 cells with the learned potential PET-MAD, 64 runs (164 atoms): 3,180 to 7,196 s each on 4 vCPUs (AMD EPYC).", "r²SCAN relaxation in VASP, 128 runs (164 atoms): 1,221 to 12,076 s each on 16 vCPUs (AMD EPYC, Intel Xeon).", "HSE06 single point in VASP, 4 runs (164 atoms): 1,514 to 2,201 s each on 16 vCPUs (AMD EPYC)."]}